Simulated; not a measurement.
{"formula": "Ba2SnBiP", "space_group": "P2_1/m", "property": "Mössbauer parameters", "of": {"nucleus": "119Sn"}, "method": {"name": "r²SCAN+rVV10", "program": "dft", "known_error": "In our tests its isomer shifts missed 27 measured ones by 0.12 mm/s on average, and its splittings were typically a quarter off, and too large for tin(II)."}, "notes": ["The parameters are for atoms at rest. Velocities are for the γ ray of 23.87 keV. The splitting has the sign of eQVzz, for the excited level's tabulated quadrupole moment Q of −132 mb (Stone, IAEA, INDC(NDS)-0833, 2021).", "The isomer shift is against CaSnO₃ or SnO₂, from the density at the nucleus by a straight line that is fitted to the measured shifts of 27 sites. How well it ranks similar crystals hasn't been tested.", "Spin–orbit coupling is left out, which can move the gradients at and beside Sn and Bi. In our tests it moved some heavy elements' by next to nothing, and Bi's in Bi₂Se₃ by over half."], "caution": "The crystal's structure or ground state is in some doubt; see the notes after the results.", "values": {"sites": {"Sn": {"isomer_shift_mm_per_s": 2.27, "quadrupole_splitting_mm_per_s": 1.17, "Vzz_1e21_V_per_m2": -13.5, "asymmetry": 0.54, "Vzz_axis": "at 49° to its shortest bond (to P)"}}}, "structure": {"cell": {"a": 7.949, "b": 4.649, "c": 10.877, "beta": 108.56}, "sites": [["Ba", "2e", 0.2196, 0.25, 0.4769], ["Ba", "2e", 0.2292, 0.25, 0.886], ["Sn", "2e", 0.5053, 0.25, 0.3031], ["Bi", "2e", 0.7039, 0.25, 0.8427], ["P", "2e", 0.8277, 0.25, 0.3184]], "relaxed_in": "r²SCAN+rVV10", "starting_structure": "a calculated one from the Alexandria database"}, "ground_state": {"method": "r²SCAN+rVV10", "program": "dft", "energy_above_hull_meV_per_atom": 34, "magnetic_order": "none"}, "notes_on_the_results": {"notes": ["By Löwdin's projections, Sn's valence shell holds 1.43 s and 2.52 p electrons, of which the p orbital along the axis of Vzz holds 0.95 electrons, and the two across it 0.78 each on average. These counts move charge from anions to cations, so they compare only between sites with like neighbours, and to about 0.03 electron. In our tests an imbalance of under 0.2 electron followed the gradient poorly. In a few test crystals an s electron was worth about +3.6 mm/s of shift, and a p electron −0.4.", "The remaining notes are on the crystal's structure and ground state.", "The ground state's bands, in r²SCAN+rVV10, touch or overlap only slightly, and that functional can close a real gap."]}, "run_times": {"this_property": ["r²SCAN+rVV10 single point with electric field gradients, 2 runs (10 atoms): 27 s (490 k-points) and 51 s (1,056 k-points) on 16 vCPUs (AMD EPYC).", "r²SCAN+rVV10 single point (10 atoms, 240 k-points): 20 s on 16 vCPUs (AMD EPYC).", "Together these used 26 vCPU-minutes."]}}